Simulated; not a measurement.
{"formula": "NaTlPu2Cl8", "space_group": "P2/m", "property": "magnetic ground state among collinear orders", "method": {"name": "r²SCAN+rVV10", "program": "dft", "known_error": "On compounds of Ce, Yb and the actinides in our tests, it told rightly whether a magnet has a net moment or is an antiferromagnet in 29 of 41, and gave moments to 30 of 43 that have no magnetic order."}, "notes": ["The moments are spins alone, and a site's is that within a sphere whose radius is about 0.4 of its atom's shortest bond.", "The values with spin–orbit coupling rest on a further run, with no atom moved and the spins started along c. All the others leave it out. A small change in an actinide's spin doesn't show that the coupling matters little.", "A partly filled 5f shell has several states in r²SCAN, and a calculation can end in one that is up to 0.1 eV per atom above the lowest, with another gap and another ranking of the magnetic orders.", "The moments on plutonium are the spins alone, without the orbital moment, which opposes the spin and is usually as large or larger. The real moments on plutonium, and their order, may be quite different, or they may vanish. With five 5f electrons plutonium's real moment is about 1 μB at most, and with six it is zero, so a larger spin here doesn't mean a larger real moment.", "r²SCAN puts the filled 5f levels of plutonium too high and the empty ones too low, so the real gap may be much wider than r²SCAN's, as it was by 1.5 to 2 eV in our tests of three dioxides.", "With spin–orbit coupling a gap in r²SCAN+rVV10 is usually too narrow, so it needn't be nearer the real one than the gap without."], "caution": "Some of these results are doubtful; see the notes after them.", "structure": {"cell": {"a": 6.652, "b": 8.649, "c": 6.32, "beta": 93.87}, "sites": [["Na", "1a", 0, 0, 0], ["Tl", "1b", 0, 0.5, 0], ["Pu", "2l", 0.5, 0.244, 0.5], ["Cl", "2m", 0.2716, 0, 0.6379], ["Cl", "2n", 0.2736, 0.5, 0.6085], ["Cl", "4o", 0.2675, 0.2251, 0.1417]], "relaxed_in": "r²SCAN+rVV10", "starting_structure": "a calculated one from the Alexandria database"}, "values": {"magnetic_order": "antiferromagnetic", "kind_of_order_is_decided_in_this_method": true, "net_moment_μB_per_formula_unit": 0.0, "site_moments_μB": {"Pu": [4.68, -4.68]}, "with_spin_orbit": {"sizes_of_spin_moments_μB": {"Pu": 4.51}}, "without_it_on_the_same_k_points": {"sizes_of_spin_moments_μB": {"Pu": 4.68}}, "list_of_orders": [{"order": "spins opposed in all of the Pu–Pu pairs at 4.22 Å, all at 4.43 Å, all at 6.32 Å and none at 6.65 Å", "energy_meV_per_magnetic_atom": -0.8}, {"order": "spins opposed in all of the Pu–Pu pairs at 4.22 Å, all at 4.43 Å, none at 6.32 Å and all at 6.65 Å", "energy_meV_per_magnetic_atom": -0.8}, {"order": "spins opposed in all of the Pu–Pu pairs at 4.22 Å, all at 4.43 Å, all at 6.32 Å and all at 6.65 Å", "energy_meV_per_magnetic_atom": -0.8}, {"order": "the ground state's order (spins opposed in all of the Pu–Pu pairs at 4.22 Å, all at 4.43 Å, none at 6.32 Å and none at 6.65 Å)", "energy_meV_per_magnetic_atom": -0.7}, {"order": "parallel spins", "energy_meV_per_magnetic_atom": 0}]}, "ground_state": {"method": "r²SCAN+rVV10", "program": "dft", "energy_above_hull_meV_per_atom": 92}, "notes_on_the_results": {"notes": ["By their coarse meshes of k-points, the list's energies can be several meV off.", "The lowest orders that were compared lie within 1 meV per magnetic atom of each other, so in this method the crystal would order only below about 10 K, if at all, unless other pairs of spins couple more strongly.", "Spins are opposed in all of the Pu–Pu pairs at 4.22 Å and in all at 4.43 Å. The spins form alternating (010) layers, 4.2 to 4.4 Å apart.", "This is the lowest state found from 21 collinear starts. The list's distances and energies, per Pu, are from rougher runs with fewer k-points, on the structure relaxed from parallel spins. With the full k-points, and relaxed only where that promised a gain, this state lies 0.8 meV per Pu below parallel spins. Relaxing this order promised next to no gain, so its structure is the one to which the parallel start relaxed. The order that is lowest in the list has no final run to set against this one, so the pattern of the opposed spins is in doubt. The list leaves out further states, from −0.6 up."]}}